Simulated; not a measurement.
{"formula": "C4H9FNO3P", "space_group": "P2_12_12_1", "property": "refractive index and optical absorption", "method": {"name": "r²SCAN+rVV10 by independent particles, moved to HSE06's gap, without excitons, local fields, phonons or spin–orbit coupling", "program": "dft", "known_error": "In our tests on three crystals of molecules or rare-gas atoms the refractive index was 6 to 9% too high, partly because their relaxed cells are denser than the measured ones."}, "notes": ["The onsets rest on HSE06's gap, which is too narrow in such crystals, and leave out excitons, which lower a real edge and so take back much of that error, or reverse it. In our two tests, that gap lay 0.3 and 0.4 eV above the measured edge of absorption.", "The remaining notes are on the crystal's structure and ground state.", "In a crystal of molecules, the gap in r²SCAN+rVV10 was typically 35 to 45% narrower than by G₀W₀ in our tests."], "values": {"refractive_index_at_long_wavelengths": 1.59, "electronic_permittivity": 2.52, "refractive_index_at_589_nm": 1.6, "refractive_index_at_589_nm_by_polarisation": {"along a": 1.6, "along b": 1.6, "along c": 1.59}, "birefringence_at_long_wavelengths": 0.012, "birefringence_at_589_nm": 0.012, "abbe_number": 76, "onset_of_direct_absorption_at_1_per_μm_eV": 7.68, "onset_above_band_gap_eV": 0.25, "onset_of_direct_absorption_at_10_per_μm_eV": 8.26, "direct_absorption_at_589_nm_per_μm": 0, "efficiency_of_an_ideal_solar_cell_0.5_μm_thick_by_direct_absorption_percent": 0.0}, "structure": {"cell": {"a": 6.713, "b": 8.546, "c": 10.969}, "sites": [["C", "4a", 0.0019, 0.0546, 0.4995], ["C", "4a", 0.0387, 0.4586, 0.2628], ["C", "4a", 0.179, 0.5944, 0.0775], ["C", "4a", 0.2191, 0.4813, 0.182], ["H", "4a", -0.004, 0.5699, 0.304], ["H", "4a", 0.0322, 0.1493, 0.5637], ["H", "4a", 0.0718, 0.3754, 0.3351], ["H", "4a", 0.0724, 0.6567, 0.592], ["H", "4a", 0.1568, 0.7104, 0.1172], ["H", "4a", 0.1893, 0.749, 0.7101], ["H", "4a", 0.1609, 0.471, 0.7379], ["H", "4a", 0.1984, 0.2713, 0.0756], ["H", "4a", 0.1905, 0.3977, 0.5183], ["P", "4a", 0.2222, 0.0075, 0.4076], ["O", "4a", 0.1248, 0.8932, 0.3059], ["O", "4a", 0.1357, 0.0914, 0.9792], ["O", "4a", 0.2046, 0.8442, 0.8506], ["N", "4a", 0.2083, 0.6733, 0.6367], ["F", "4a", 0.0458, 0.4205, 0.9294]], "relaxed_in": "r²SCAN+rVV10", "starting_structure": "a measured one from the Crystallography Open Database"}, "ground_state": {"method": "r²SCAN+rVV10", "program": "dft", "energy_above_hull_meV_per_atom": 175, "magnetic_order": "none"}, "notes_on_the_results": {"notes": ["Every transition is moved up by 1.25 eV, which makes the least direct gap 7.43 eV, as in HSE06. That is also its band gap.", "The transition across r²SCAN+rVV10's least direct gap, at Γ, is weak: its Kane energy 2|p|²/m is 0.11 eV, as a mean over polarisations (0.34 along a, 0.00 along b and 0.00 along c). The first transition at that point whose mean Kane energy is 1 eV or more lies 1.63 eV higher.", "Some polarisation reaches 1 per μm at 7.57 eV, and at 7.79 eV all of them do, a spread of 0.22 eV. By axis, it is first reached at 7.57 eV along a, 7.79 eV along b and 7.68 eV along c.", "Up to 14 eV, the mean ε₂, smoothed by 0.1 eV, has a peak of 3.1 at 12.3 eV."]}, "run_times": {"this_property": ["HSE06 single point with band energies (76 atoms, 12 k-points, bands at 6 k-points): 77 s on 16 vCPUs (Intel Xeon).", "r²SCAN+rVV10 single point with independent-particle optics (76 atoms, 36 k-points, 18-point k-mesh for the optics, 295 bands, k·p interpolation between the k-points): 37 s on 16 vCPUs (AMD EPYC).", "r²SCAN+rVV10 single point with independent-particle optics (76 atoms, 36 k-points, 1 k-point for the optics, 123 empty bands): 62 s on 16 vCPUs (Intel Xeon).", "Together these used 47 vCPU-minutes."]}}